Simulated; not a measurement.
{"formula": "Ba3Sc2O5Te", "space_group": "P4/mmm", "property": "infrared spectrum", "method": {"name": "r²SCAN, from the harmonic vibrations at Γ and the Born charges", "program": "dft", "known_error": "In our tests of r²SCAN on 200 measured infrared and Raman lines of 41 crystals, half of the frequencies were within 1.6% and nine in ten within 7%, soft ones worst, but no intensity was compared with a measurement."}, "notes": ["By symmetry, the optical modes are 3A1g + B1g + 4Eg, seen in Raman spectra alone; 5A2u + 6Eu, seen in infrared spectra alone; and B2u, seen in neither.", "Only a few kinds of bond are examined in naming a mode's motion, so it may also stretch others.", "The lines are at their harmonic, transverse frequencies. Stability away from Γ wasn't calculated. Intensities are areas, averaged over directions and for a mole of the formula as it's written. A relative one has the largest as 100, and is null where symmetry forbids the line. Brackets give the direction of the field that is absorbed. Only the main shares of the kinetic energy are given.", "The values leave out spin–orbit coupling.", "The remaining notes are on the crystal's structure and ground state.", "The gap in r²SCAN is typically 20 to 30% too narrow, by our tests.", "With spin–orbit coupling a gap in r²SCAN is usually too narrow, so it needn't be nearer the real one than the gap without."], "values": {"infrared_active_lines": 11, "strongest_line_cm-1": 277, "its_intensity_km_per_mol": 4909, "total_intensity_km_per_mol": 10359, "highest_polar_longitudinal_frequency_cm-1": 788, "lines": [{"frequency_cm-1": 66, "symmetry": "Eu (⊥ c)", "relative_intensity": 3, "raman_active": false, "kinetic_energy": "Ba 76%, Te 22%"}, {"frequency_cm-1": 70, "symmetry": "A2u (∥ c)", "relative_intensity": 5, "raman_active": false, "kinetic_energy": "Te 61%, Ba 37%"}, {"frequency_cm-1": 72, "symmetry": "Eg", "relative_intensity": null, "raman_active": true, "kinetic_energy": "Ba 83%"}, {"frequency_cm-1": 100, "symmetry": "Eu (⊥ c)", "relative_intensity": 0, "raman_active": false, "kinetic_energy": "Te 58%, Ba 29%"}, {"frequency_cm-1": 120, "symmetry": "A1g", "relative_intensity": null, "raman_active": true, "kinetic_energy": "Ba 91%"}, {"frequency_cm-1": 135, "symmetry": "A2u (∥ c)", "relative_intensity": 0, "raman_active": false, "kinetic_energy": "Ba 65%, Te 19%"}, {"frequency_cm-1": 151, "symmetry": "Eu (⊥ c)", "relative_intensity": 16, "raman_active": false, "kinetic_energy": "O 40%, Ba 34%, Sc 25%"}, {"frequency_cm-1": 153, "symmetry": "A2u (∥ c)", "relative_intensity": 5, "raman_active": false, "kinetic_energy": "Ba 39%, Sc 37%, O 24%"}, {"frequency_cm-1": 177, "symmetry": "Eg", "relative_intensity": null, "raman_active": true, "kinetic_energy": "Sc 48%, O 35%, Ba 17%"}, {"frequency_cm-1": 216, "symmetry": "B2u", "relative_intensity": null, "raman_active": false, "kinetic_energy": "O 100%"}, {"frequency_cm-1": 232, "symmetry": "B1g", "relative_intensity": null, "raman_active": true, "kinetic_energy": "O 100%"}, {"frequency_cm-1": 242, "symmetry": "Eu (⊥ c)", "relative_intensity": 0, "raman_active": false, "kinetic_energy": "O 93%"}, {"frequency_cm-1": 277, "symmetry": "Eg", "relative_intensity": null, "raman_active": true, "kinetic_energy": "O 57%, Sc 42%", "motion": "stretches Sc–O"}, {"frequency_cm-1": 277, "symmetry": "Eu (⊥ c)", "relative_intensity": 100, "raman_active": false, "kinetic_energy": "Sc 50%, O 48%", "motion": "stretches Sc–O"}, {"frequency_cm-1": 278, "symmetry": "A1g", "relative_intensity": null, "raman_active": true, "kinetic_energy": "Sc 53%, O 39%"}, {"frequency_cm-1": 339, "symmetry": "A2u (∥ c)", "relative_intensity": 33, "raman_active": false, "kinetic_energy": "O 69%, Sc 29%"}, {"frequency_cm-1": 420, "symmetry": "Eg", "relative_intensity": null, "raman_active": true, "kinetic_energy": "O 99%", "motion": "stretches Sc–O"}, {"frequency_cm-1": 423, "symmetry": "Eu (⊥ c)", "relative_intensity": 17, "raman_active": false, "kinetic_energy": "O 99%", "motion": "stretches Sc–O"}, {"frequency_cm-1": 487, "symmetry": "A1g", "relative_intensity": null, "raman_active": true, "kinetic_energy": "O 54%, Sc 45%"}, {"frequency_cm-1": 725, "symmetry": "A2u (∥ c)", "relative_intensity": 32, "raman_active": false, "kinetic_energy": "O 89%", "motion": "stretches Sc–O"}]}, "structure": {"cell": {"a": 4.211, "c": 11.828}, "sites": [["Ba", "1a", 0, 0, 0], ["Ba", "2g", 0, 0, 0.3321], ["Sc", "2h", 0.5, 0.5, 0.1663], ["O", "1c", 0.5, 0.5, 0], ["O", "4i", 0, 0.5, 0.1886], ["Te", "1d", 0.5, 0.5, 0.5]], "relaxed_in": "r²SCAN", "starting_structure": "a calculated one, made by putting other elements into a structure from the Materials Project or the Crystallography Open Database and relaxing it with the learned potential PET-OMat"}, "ground_state": {"method": "r²SCAN", "program": "dft", "energy_above_hull_meV_per_atom": 0, "magnetic_order": "none"}, "notes_on_the_results": {"notes": ["The Born charges, as means over directions and each element's atoms, are 2.63 for Ba, 4.11 for Sc, −2.78 for O and −2.22 for Te. A line's dipole needn't follow from the mean Born charges, since their principal values run from −4.58 to −1.79 for O."]}, "run_times": {"this_property": ["r²SCAN DFPT Γ-point phonons, permittivity and Born charges with their ground state (11 atoms, 100 k-points, further k-points of its own for the field's response): 67 s on 16 vCPUs (Intel Xeon)."]}}